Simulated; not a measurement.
{"formula": "LaSbS2Br2", "space_group": "P2_1/c", "property": "point defect", "of": {"defect": "N on S's site", "site": ["S", "4e", 0.1613, 0.6699, 0.8017]}, "method": {"name": "r²SCAN+rVV10 supercell at one k-point, searched from several starting structures in PBEsol, corrected for its size, and set against HSE06's band edges", "program": "VASP 6.6.1, with our DFT code for the band edges and the permittivity, and pydefect 0.10.1 for the correction", "known_error": "Twenty-four acceptors' levels were 0.26 eV from measured ones on average, and mostly too deep, and localised holes were up to 0.8 eV too deep; formation energies were 0.5 eV off for Schottky and Frenkel pairs, nearly all in halides, and a like calculation of neutral oxygen vacancies was 0.8 eV off."}, "notes": ["Charges from +1 to −1 were calculated, in a supercell of 96 atoms whose images lie 12.7 Å apart. There, at one mean-value k-point, away from Γ, VASP relaxed 13 defect structures with PBEsol, and then, with r²SCAN+rVV10, the best at each charge that the defect held. A relaxation stops, often at its first step in the second functional, once it is predicted to gain under 4 meV more in the first or 8 meV in the second, and that gain is counted. One that runs out of steps may have up to 50 meV left. The size correction (after Kumagai and Oba) uses a static permittivity of 9.7 to 13.4 by axis. Of three sites it is on the one that is lowest at a charge of −1, by 0.18 and 0.18 eV in PBEsol. Its other charges were started only there, and on another site its levels may differ. Of the four sites that S has, only three were calculated.", "Br₂ and N₂ are taken as no richer than at 1000 K and 1 bar, and all else is at 0 K.", "The remaining notes are on the crystal's structure and ground state.", "The gap in r²SCAN+rVV10 is typically 20 to 30% too narrow, by our tests."], "caution": "Some of these results are doubtful; see the notes after them.", "structure": {"cell": {"a": 8.796, "b": 9.226, "c": 17.235, "beta": 104.43}, "sites": [["La", "4e", 0.1125, 0.1307, 0.2354], ["La", "4e", 0.3775, 0.6239, 0.256], ["Sb", "4e", 0.2277, 0.6584, 0.9462], ["Sb", "4e", 0.2328, 0.0464, 0.9569], ["S", "4e", 0.0287, 0.6498, 0.4492], ["S", "4e", 0.1613, 0.6699, 0.8017], ["S", "4e", 0.1644, 0.0703, 0.8121], ["S", "4e", 0.4262, 0.6481, 0.4483], ["Br", "4e", 0.0532, 0.617, 0.1261], ["Br", "4e", 0.3375, 0.5668, 0.6573], ["Br", "4e", 0.3419, 0.1801, 0.6647], ["Br", "4e", 0.4223, 0.1208, 0.3685]], "relaxed_in": "r²SCAN+rVV10", "starting_structure": "a measured one from the Crystallography Open Database"}, "values": {"host_band_gap_eV": 2.99, "stable_charges": [1, 0, -1], "transition_levels": [{"charges": "+1/0", "above_valence_band_eV": 0.68, "below_conduction_band_eV": 2.3}, {"charges": "0/-1", "above_valence_band_eV": 0.69, "below_conduction_band_eV": 2.29, "kind": "hole localised at the defect"}], "formation_energy_with_fermi_level_at_valence_band_top_eV": {"+1": 2.41, "0": 3.1, "-1": 3.79}, "formation_energy_with_fermi_level_in_mid_gap_eV": 2.3, "growth_for_these_energies": {"favours_the_defect": "most", "chemical_potentials_from_elements_at_0_K_eV": {"N": -1.03, "S": -0.59}, "in_equilibrium_with": ["N₂ gas at 1000 K and 1 bar", "elemental Sb", "solid LaBr₃ from the Materials Project", "solid La₄S₃Br₆ (structure by analogy)"]}, "unpaired_electrons": {"+1": 0, "0": 1, "-1": 0}, "capture_of_a_carrier": {"charge_before": 0, "captures": "electron", "zero_phonon_line_eV": 2.29, "relaxation_energy_eV": 0.76, "mean_phonon_energy_meV": 20, "huang_rhys_factor": null, "classical_barrier_to_nonradiative_capture_eV": 0.78, "emission_peak_if_radiative_eV": 1.54, "emission_width_at_300_K_eV": 0.48}}, "ground_state": {"method": "r²SCAN+rVV10", "program": "our DFT code", "energy_above_hull_meV_per_atom": 0, "magnetic_order": "none"}, "notes_on_the_results": {"notes": ["Aligned by the mean electrostatic potential, HSE06's valence-band top lies 0.31 eV below r²SCAN+rVV10's, and its conduction-band bottom 0.23 eV above r²SCAN+rVV10's, whose gap is 2.46 eV with the supercell's settings. These values leave out spin–orbit coupling, which narrows the ground state's gap by 0.07 eV. Unless it is said below, a deep level stays put while those edges move, so its depth changes by that edge's shift.", "At the level (0/−1) the hole is localised on a single N (one with 3 La and 1 Sb neighbours). Its energy is taken from the orbital that it empties, in the distorted cell with that orbital filled, since r²SCAN would spread it out, and moves with the valence-band top from r²SCAN to HSE06.", "At a charge of −1, it has 1 Sb at 2.03 Å and 3 La at 2.46 to 2.65 Å, where S had 1 Sb at 2.41 Å and 3 La at 2.93 to 2.99 Å. At a charge of +1, it has 1 Sb at 2.05 Å and 3 La at 2.43 to 2.64 Å, where S had 1 Sb at 2.41 Å and 3 La at 2.93 to 2.99 Å, and one La atom has moved 0.8 Å towards the defect's site, and two S have formed a bond of 2.10 Å. At a charge of 0 the defect has the localised hole. 54% of its orbital is on one N, with 10% on one S nearby. The N's bond to Sb, of 2.03 Å, hardly changes, and its 3 bonds to La, of 2.46 to 2.65 Å, change by between −0.08 and +1.15 Å. The N moves 0.53 Å relative to those neighbours.", "At a charge of 0 the defect can capture an electron from the conduction-band bottom, which frees 2.29 eV. The atoms then move, by 12.3 amu^½ Å in mass-weighted distance, and give 0.76 eV to phonons, so the emission peaks at 1.54 eV. Of that relaxation, 0.13 eV is the correction for the cell's size, mostly for the ions' polarisation beyond it. The motion and its forces are only those within the cell. By the forces that set off that motion, the phonons' mean energy is 20 meV, and so the Huang–Rhys factor is 38. That makes the band 0.29 eV wide at half its height in the cold, and 0.48 eV at 300 K. The two states' parabolas cross 0.78 eV up, which is the classical barrier to capture without light. Any error in HSE06's gap passes into these energies. Stiff modes rule the phonons' mean energy, and far softer ones the atoms' motion, so that Huang–Rhys factor can't be trusted. The electron is taken from its band's edge, though by this method it first traps itself in this crystal, by 0.49 eV, which would lower the zero-phonon line by as much. In our tests in GaN, this method's emission peaks were 0.15 to 0.9 eV too low.", "By this method a hole also traps itself in the perfect crystal, by perhaps 0.19 eV, so no more than the rest of its depth binds it to the defect.", "The charge 0 is stable by only 0.01 eV, which is within this method's error, so it may not be stable at all. Only the nearest neighbours are listed, so longer bonds may be left out. HSE06 often makes so wide a gap too narrow, by a few tenths of an eV or, in the widest, by over 2 eV, so levels may lie further from one edge or both than is given, and one just inside the true gap may be missed. The edges' error also passes into the formation energies of charged states, and of those with a shallow or localised carrier."]}, "run_times": {"this_property": ["Our DFT code, r²SCAN single point, 2 runs (48 atoms): 24 s (36 k-points) and 37 s (12 k-points) on 16 vCPUs.", "Our DFT code, r²SCAN single point with band energies, 2 runs (48 atoms, 12 k-points): 36 s (bands at 38 k-points) and 37 s (bands at 37 k-points) on 16 vCPUs (AMD EPYC).", "Our DFT code, HSE06 single point with band energies (48 atoms, 4 k-points, bands at 3 k-points): 15 min on 32 vCPUs (Intel Xeon).", "Our DFT code, r²SCAN single point with band energies (48 atoms, 16 k-points, bands at 4 k-points): 39 s on 16 vCPUs (Intel Xeon).", "Our DFT code, r²SCAN DFPT Γ-point phonons, permittivity and Born charges with their ground state (48 atoms, 12 k-points, further k-points of its own for the field's response): 15 min on 16 vCPUs (Intel Xeon).", "pydefect, finite-size charge corrections, 21 runs: 2 to 7 s each on 4 vCPUs (AMD EPYC), summing to 70 s.", "Its runs, timed or not, include those on the perfect crystal, and any on an element, but not those behind its hull of competing phases."]}}